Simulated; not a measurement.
{"formula": "TiOBr", "space_group": "Pmmn", "property": "relaxed structure and ground state", "method": {"name": "rev-vdW-DF2", "program": "VASP 6.6.1", "in_general": "The crystal is relaxed with density functional theory in VASP, a plane-wave PAW code, using rev-vdW-DF2, a nonlocal van der Waals functional, with spin. DFT starts from a learned potential's guess (PET-MAD or PET-OMat) where that lies near the starting structure, and from the starting structure too where the guess goes far. A few collinear magnetic orders are tried wherever a moment survives, and the relaxation keeps the starting symmetry unless such an order lowers it. All this is at 0 K, for perfectly ordered crystals, without zero-point energy, spin–orbit coupling or a Hubbard U. VASP gives the energies, forces and stresses, and our own optimiser moves the atoms and the cell, with the stress corrected for the finite cutoff."}, "values": {"volume_Å3_per_atom": 17.95, "density_g_per_cm3": 4.43, "formation_energy_eV_per_atom": -2.249, "band_gap_eV": 0.0, "magnetic_order": "none"}, "structure": {"origin_choice": 2, "cell": {"a": 3.363, "b": 4.02, "c": 7.965}, "sites": [["Ti", "2a", 0.25, 0.25, 0.0788], ["O", "2b", 0.25, 0.75, 0.0701], ["Br", "2b", 0.25, 0.75, 0.6753]], "relaxed_in": "rev-vdW-DF2", "starting_structure": "a measured one from the Crystallography Open Database", "before_relaxation": {"space_group": "Pmmn", "origin_choice": 2, "cell": {"a": 3.487, "b": 3.787, "c": 8.529}, "sites": [["Ti", "2a", 0.25, 0.25, 0.1108], ["O", "2b", 0.25, 0.75, 0.055], ["Br", "2b", 0.25, 0.75, 0.672]]}}, "measured": ["Measured at an unlisted temperature: a = 3.487 Å, b = 3.787 Å and c = 8.529 Å (Zeitschrift für anorganische und allgemeine Chemie 387, 137, 1972; COD 1523160). The relaxed volume is 4.4% smaller. In the measured cell, the relaxed fractional coordinates put every atom within 0.28 Å of its measured place."], "notes_on_the_results": {"notes": ["Relaxed TiOBr: space group Pmmn, 6 atoms in the primitive cell, 17.95 Å³ per atom, 4.43 g/cm³", "Neighbours: Ti has 4 O (2 at 2.01 and 2 at 2.06 Å) and 2 Br at 2.58 Å [TiO₄Br₂ octahedron, angles 81 to 110°]. O has 4 Ti (2 at 2.01 and 2 at 2.06 Å). Br has 2 Ti at 2.58 Å (81° apart). The shortest Ti–Ti distance is 2.91 Å.", "The strongest bonds, judged by their lengths, form layers, and the shortest contact between those is Br–Br at 3.83 Å.", "DFT ends in this structure both from the starting structure and from a learned potential's guess.", "Formation energy: −2.249 eV per atom, from ω-Ti (space group P6/mmm; rev-vdW-DF2 puts this form 11 meV per atom lower than hcp Ti), O₂ molecules and solid Br₂ (space group Cmce).", "Magnetism: no moments. No lower state came from starting with parallel or opposed spins. The first, coarse run had moments, which died in the relaxation.", "Band gap (rev-vdW-DF2): none, so it is a metal. The density of states at the Fermi level, averaged over about 0.1 eV, is 0.61 per eV per atom."]}, "run_times": {"this_calculation": ["VASP, rev-vdW-DF2 single point, 10 runs (light settings): from 24 s (6 atoms, 120 k-points) to 2.2 min (12 atoms, 60 k-points, spin-polarised) on 16 vCPUs, summing to 11 min.", "The learned potential PET-OMat, finite-difference Hessian to precondition DFT's relaxation, 5 runs (6 atoms): 7 to 11 s each on 4 vCPUs (Intel Xeon), summing to 44 s.", "VASP, rev-vdW-DF2 relaxation, 5 runs (6 atoms): from 4.0 min (432 k-points, 6 steps) to 7.1 min (168 k-points, spin-polarised, 5 steps) on 16 vCPUs, summing to 28 min.", "VASP, rev-vdW-DF2 single point with band energies (6 atoms, 432 k-points, bands at 210 k-points): 91 s on 16 vCPUs (Intel Xeon).", "Together these used 11 vCPU-hours."]}}